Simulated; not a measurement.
{"molecule": "hmds", "what": "The cross section and rate for the ionisation of bis(trimethylsilyl)aminyl radical by electrons, with its polarisability, in the gas", "formula": "C6H18NSi2", "smiles": "C[Si](C)(C)[N][Si](C)(C)C", "about": "Each species is calculated as one molecule in vacuum, in its lowest form found. Molecules are chosen to fill series, and some have never been made.", "method": {"structure": "The lowest form found of the neutral, a doublet, from starts that the learned potential OrbMol-v2 proposed. It was relaxed in ωB97X-D3(BJ), in PySCF.", "cross_section": "The binary-encounter-Bethe (BEB) model of Kim and Rudd (Phys. Rev. A 50, 3954), a formula with no fitted constant, on the binding and kinetic energies of Hartree–Fock orbitals from PySCF 2.15.1. Those are in def2-TZVP. The level with the largest share (97%) of the orbital that ωB97X-D3(BJ)'s ion lacks is moved to ωB97M-V's vertical ionisation energy, as is any that lies above that, and the others keep Hartree–Fock's energies, which are often too deep. The rates depend strongly on those levels, so they're rougher than the peak. It's the total over all the ions that a collision gives, but leaves out excitation followed by autoionisation. Orbitals of like energies are listed together. Atoms beyond Ne have that basis uncontracted, and SBKJC core potentials, after Huo and Kim (Chem. Phys. Lett. 319, 576). Ionisation from those cores is left out.", "on_G₀W₀'s_levels": "The same sum, on ωB97X-D3(BJ)'s orbitals in that basis, with their binding energies from PySCF's G₀W₀ (density-fitted, by analytic continuation), and with no level moved. Each estimates a band of the photoelectron spectrum, without spin–orbit coupling, though beyond about 20 eV a real band often breaks up into satellites. Levels that DFT puts deeper than 40 eV only keep DFT's energies, and are marked so. A level's make-up is Löwdin's, in the free atoms' orbitals. Each spin has levels of its own, which only roughly stand for the ion's multiplets.", "dipole_and_polarisability": "ωB97M-V without its VV10 term, in PySCF, with all electrons in x2c-TZVPPall and diffuse functions. The polarisability is the electronic part alone, from the dipole in small static fields."}, "checks_against_measurements": ["On 13 measured peak cross sections of main-group molecules (etchants, CO2 and halides of Si, Ga, Ge and Sn), BEB on Hartree–Fock's levels is off by a mean of 1.54 Å² (20.6%), and it misses the limits that were set beforehand (20% in values, 50% in their differences, and 85% of those with the right sign). Its mean signed error is -9.8%, and its largest is 3.71 Å². Its differences between related molecules are 38% off, and 10 of the 11 that are clearly not zero have the right sign. On those 13, BEB on G₀W₀'s levels is off by 22.7%, and misses the limits too. On 7 more (alcohols, oxides of nitrogen and C2H2), which are too few to judge, the two are off by 12.5% and 20.6%, or 16.1% and 19.5% with a rough value for SiMe4.", "The rates, and the cross sections away from the peak, aren't checked.", "On 240 measured photoelectron bands up to 20 eV, of 50 small closed-shell molecules with no metal (matched in order), G₀W₀ is off by a mean of 0.24 eV (1.6%) and at most 1.0 eV, which passes the limit of 3% that was set beforehand. On 58 measured first bands of closed shells, many with heavy atoms, G₀W₀ is off by a mean of 0.15 eV (1.3%) and at most 0.5 eV, which passes the limit of 3% that was set beforehand. Radicals' aren't checked.", "On 16 measured polarisabilities (of hydrides, halides, three metallocenes and OsO4), ωB97M-V is off by a mean of 0.31 Å³ (3.6%), which passes the limit of 6% that was set beforehand, as do its trends. It had no case like this one, so this counts as unchecked."], "vertical_ionisation_energy_eV": {"ωB97M-V": 8.64, "PBE0-D3(BJ)": 8.32, "r²SCAN-D4": 8.14, "B2GP-PLYP-D3(BJ)": 8.63}, "Hartree–Fock_orbitals_[binding_eV,kinetic_eV,electrons]": [[10.1, 38.9, 1, "moved to the ionisation energy"], [10.7, 37.7, 1], [11.1, 35.2, 1], [11.6, 29.2, 3], [11.8, 28.2, 2], [12.5, 29.3, 1], [12.8, 33.2, 2], [13.2, 34.4, 1], [13.8, 34.6, 1], [14.4, 26.5, 8], [14.7, 25.5, 4], [15.1, 24.4, 6], [15.4, 23.7, 3], [15.6, 26.9, 1], [15.7, 23.6, 2], [16.2, 22.5, 2], [18.2, 25.5, 2], [25.0, 33.0, 8], [25.4, 38.3, 1], [26.0, 32.0, 1], [26.2, 28.5, 2], [27.8, 36.9, 1], [30.5, 48.4, 1], [304.7, 435.9, 12], [422.6, 602.0, 2]], "BEB_cross_section_Å²": {"10 eV": 0.114, "12 eV": 0.458, "15 eV": 2.22, "20 eV": 8.14, "30 eV": 16.6, "50 eV": 23.5, "70 eV": 24.9, "100 eV": 24.1, "200 eV": 18.9, "500 eV": 10.9, "1000 eV": 6.59}, "its_peak": {"eV": 73, "Å²": 24.9}, "BEB_rate_coefficient_for_Maxwellian_electrons_m³_per_s": {"kT = 2 eV": {"value": 4e-16, "with_the_methods'_highest_and_lowest_ionisation_energies": [4e-16, 4.5e-16]}, "kT = 3 eV": {"value": 3.7e-15, "with_the_methods'_highest_and_lowest_ionisation_energies": [3.7e-15, 3.9e-15]}, "kT = 5 eV": {"value": 2.8e-14, "with_the_methods'_highest_and_lowest_ionisation_energies": [2.8e-14, 2.9e-14]}, "kT = 10 eV": {"value": 1.6e-13, "with_the_methods'_highest_and_lowest_ionisation_energies": [1.6e-13, 1.6e-13]}}, "on_G₀W₀'s_levels": {"G₀W₀_levels_[binding_eV,kinetic_eV,electrons,make-up]": [[9.1, 40.6, 1, "62% N 2p, 27% C 2p"], [9.5, 40.6, 1, "54% N 2p, 34% C 2p"], [9.9, 39.9, 1, "44% C 2p, 42% N 2p"], [10.8, 30.1, 3, "67% C 2p"], [11.1, 28.7, 2, "66% C 2p"], [11.6, 30.0, 2, "46% C 2p, 23% N 2p"], [11.7, 35.3, 1, "37% N 2p, 36% C 2p"], [12.0, 35.7, 1, "37% C 2p, 37% N 2p"], [12.2, 33.3, 1, "38% N 2p, 35% C 2p"], [13.6, 27.1, 8, "59% C 2p, 38% H 1s"], [13.9, 26.0, 5, "59% C 2p, 35% H 1s"], [14.3, 24.6, 7, "58% C 2p, 33% H 1s"], [14.6, 23.8, 4, "56% C 2p, 30% H 1s"], [15.0, 22.7, 2, "58% C 2p"], [16.3, 24.5, 1, "33% C 2p, 30% N 2p"], [16.5, 25.6, 1, "34% N 2p, 30% C 2p"], [22.0, 33.9, 8, "51% C 2s, 37% H 1s"], [22.3, 38.7, 1, "38% C 2s, 27% H 1s"], [22.6, 34.8, 1, "46% C 2s, 32% H 1s"], [22.9, 28.6, 2, "48% C 2s, 32% H 1s"], [24.1, 38.1, 1, "44% N 2s, 21% Si 3s"], [25.2, 45.3, 1, "59% N 2s"], [278.8, 435.5, 12, "99% C 1s", "DFT's"], [391.6, 601.4, 2, "100% N 1s", "DFT's"]], "BEB_cross_section_Å²": {"10 eV": 0.0999, "12 eV": 0.86, "15 eV": 3.65, "20 eV": 10.5, "30 eV": 20.0, "50 eV": 27.1, "70 eV": 28.3, "100 eV": 27.1, "200 eV": 21.0, "500 eV": 12.0, "1000 eV": 7.24}, "its_peak": {"eV": 70, "Å²": 28.3}, "BEB_rate_coefficient_for_Maxwellian_electrons_m³_per_s": {"kT = 2 eV": 5.9e-16, "kT = 3 eV": 5.3e-15, "kT = 5 eV": 3.7e-14, "kT = 10 eV": 2e-13}, "agreement": "Its first level, at 9.07 eV, is 5% above ωB97M-V's vertical ionisation energy. Its peak is 14% above that on Hartree–Fock's levels, and its rate at kT = 3 eV is 41% above theirs."}, "in_ωB97M-V": {"dipole_moment_D": 1.04, "mean_polarisability_Å³": 19.9}, "atoms_in_ωB97X-D3(BJ)_Å": "C 0.000 0.000 0.000; Si -0.496 -1.675 -0.684; C 0.562 -2.991 0.115; C -0.270 -1.707 -2.545; N -2.173 -2.012 -0.394; Si -3.581 -1.003 -0.485; C -3.627 -0.032 1.118; C -5.110 -2.066 -0.639; C -3.507 0.166 -1.949; H -0.167 0.049 1.088; H 1.071 0.186 -0.182; H -0.571 0.816 -0.470; H 0.404 -3.011 1.205; H 1.633 -2.809 -0.070; H 0.308 -3.987 -0.280; H -0.833 -0.897 -3.032; H 0.796 -1.582 -2.794; H -0.607 -2.666 -2.969; H -2.766 0.648 1.201; H -3.623 -0.704 1.990; H -4.547 0.575 1.160; H -5.072 -2.676 -1.555; H -5.195 -2.752 0.218; H -6.022 -1.449 -0.680; H -3.438 -0.390 -2.898; H -2.639 0.842 -1.887; H -4.417 0.786 -1.991", "run_times": ["ωB97X-D3(BJ) relaxations of a neutral species, with its vibrations, and its single points in four functionals and with spin–orbit coupling, and its ions at that structure, its Hartree–Fock orbitals and its dipole in small fields, in PySCF (27 atoms): 3,032 s on 8 vCPUs (AMD EPYC).", "ωB97X-D3(BJ) single points of a neutral and its cation, with the neutral's Hartree–Fock orbitals and G0W0 levels, in PySCF (27 atoms): 531 s on 8 vCPUs (AMD EPYC)."]}